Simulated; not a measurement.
{"formula": "CdCr2Se4", "space_group": "Fd-3m", "property": "relaxed structure and ground state", "method": {"name": "PBE+D3", "program": "dft", "in_general": "The crystal is relaxed with density functional theory in a plane-wave PAW code, using PBE+D3, with spin. That is PBE, a GGA functional, with the D3(BJ) correction for dispersion forces. DFT starts from a learned potential's guess (PET-MAD or PET-OMat) where that lies near the starting structure, and from the starting structure too where the guess goes far. A few collinear magnetic orders are tried wherever a moment survives, and the relaxation keeps the starting symmetry unless such an order lowers it. All this is at 0 K, for perfectly ordered crystals, without zero-point energy, spin–orbit coupling or a Hubbard U."}, "caution": "Some of these results are doubtful; see the notes after them.", "values": {"volume_Å3_per_atom": 21.87, "density_g_per_cm3": 5.77, "formation_energy_eV_per_atom": -0.589, "band_gap_eV": 0.29, "least_direct_gap_eV": 0.39, "magnetic_order": "ferromagnetic", "net_spin_moment_μB_per_formula_unit": 6.0, "largest_atomic_spin_moment_μB": 2.81}, "structure": {"origin_choice": 2, "cell": {"a": 10.699}, "sites": [["Cd", "8a", 0.125, 0.125, 0.125], ["Cr", "16d", 0.5, 0.5, 0.5], ["Se", "32e", 0.265, 0.265, 0.265]], "relaxed_in": "PBE+D3", "starting_structure": "a measured one from the Crystallography Open Database", "before_relaxation": {"space_group": "Fd-3m", "origin_choice": 2, "cell": {"a": 10.74}, "sites": [["Cd", "8a", 0.125, 0.125, 0.125], ["Cr", "16d", 0.5, 0.5, 0.5], ["Se", "32e", 0.2644, 0.2644, 0.2644]]}}, "measured": ["Measured at an unlisted temperature: a = 10.740 Å (Raccah et al., Journal of Applied Physics, 1966; COD 9012053). The relaxed volume is 1.1% smaller. In the measured cell, the relaxed fractional coordinates put every atom within 0.02 Å of its measured place."], "notes_on_the_results": {"notes": ["Relaxed CdCr₂Se₄: space group Fd-3m, 14 atoms in the primitive cell, 21.87 Å³ per atom, 5.77 g/cm³", "Neighbours: Cd has 4 Se at 2.59 Å [CdSe₄ tetrahedron]. Cr has 6 Se at 2.52 Å [CrSe₆ octahedron, angles 83 to 97°]. Se has 3 Cr at 2.52 Å and 1 Cd at 2.59 Å. The shortest Cr–Cr distance is 3.78 Å.", "Formation energy: −0.589 eV per atom, from hcp Cd (space group P6_3/mmc), antiferromagnetic bcc Cr (space group Im-3m) and trigonal Se (space group P3_121).", "D3's coefficients for Cr aren't steady in this crystal. As its lengths go from 85% to 102%, their change moves D3's energy by 107 meV per atom, by the program s-dftd3. In our tests of HSE06+D3, crystals in which it moved by over 8 meV per atom typically came out 2% larger in volume than in r²SCAN+rVV10, and others 3% smaller. So this cell and its energy may be false.", "Magnetism: ferromagnetic, with a net moment of 6.00 μB per formula unit (μ₀M = 0.457 T). The moments within atomic spheres, whose radii are about 0.4 of each atom's shortest bond and so grow with it, are Cr 2.81, Se −0.07 μB.", "This is the lowest state found from six collinear starts. On the structure relaxed from parallel spins, rougher runs with fewer k-points give the states these energies in meV per Cr, by the share of Cr–Cr pairs that are opposed: parallel, 0; 1/4 at 3.78 Å and half at 6.55 Å, +12.6; 1/3 at 3.78 Å and 2/3 at 6.55 Å, +15.4; 2/3 at 3.78 Å and 1/3 at 6.55 Å, +44. With each relaxed and with the full k-points, the best other state lies 11.9 meV per Cr higher. The gap depends on that small lead: on the k-points of the final runs in PBE+D3, the opposed order at +11.9 meV per Cr has a gap about 0.6 eV wider than this one's. The list leaves out further states, from +56 up.", "Band gap (PBE+D3): 0.29 eV, from the top of the valence bands at a point near k = (0.35, 0.35, 0) in the majority spin to the bottom of the conduction bands at Γ in the other. At their nearest, the two edges' k-points lie 0.29 Å⁻¹ apart. The least direct gap within one spin is 0.39 eV, at Γ. Here k is in the reciprocal axes of the conventional cell."], "on_the_method": {"caveats": ["D3's coefficients for Cr aren't steady in this crystal. As its lengths go from 85% to 102%, their change moves D3's energy by 107 meV per atom, by the program s-dftd3. In our tests of HSE06+D3, crystals in which it moved by over 8 meV per atom typically came out 2% larger in volume than in r²SCAN+rVV10, and others 3% smaller. So this cell and its energy may be false.", "D3's coefficients change steeply with this crystal's size, which may have given it a false cell, energy, modulus or magnetic order."]}}, "run_times": {"this_calculation": ["PBE+D3 single point, 9 runs: from 3 s (14 atoms, 4×4×4 k-mesh, light settings) to 40 s (28 atoms, 32 k-points, spin-polarised, light settings) on 4 vCPUs, summing to 2.9 min.", "PBE+D3 single point (28 atoms, 64 k-points, spin-polarised): 55 s on 16 vCPUs (AMD EPYC).", "PBE+D3 relaxation (14 atoms, 4×4×4 k-mesh, spin-polarised, 5 steps): 47 s on 4 vCPUs (Intel Xeon).", "PBE+D3 relaxation (28 atoms, 32 k-points, spin-polarised, 4 steps): 43 s on 16 vCPUs (AMD EPYC).", "PBE+D3 single point with band energies, 3 runs (14 atoms, 128 k-points, spin-polarised): from 18 s (bands at 9 k-points) to 28 s (bands at 33 k-points) on 4 vCPUs (AMD EPYC), summing to 71 s.", "s-dftd3, D3 dispersion energies at several volumes (14 atoms): 1 s on 4 vCPUs (Intel Xeon).", "Together these used 46 vCPU-minutes."]}}